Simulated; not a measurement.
{"formula": "V2AlC", "space_group": "P6_3/mmc", "property": "the elastic constants, and the bulk, shear and Young's moduli", "method": {"name": "small strains, starting from the crystal as relaxed in vdW-DF3-opt2", "program": "VASP 6.6.1", "run_in": "vdW-DF3-opt2", "as_run": ["VASP strained the relaxed crystal, in vdW-DF3-opt2."], "in_general": "The cell is strained slightly along each independent direction, its atoms are relaxed, and the elastic constants are read from the stresses, in the ground state's own method and magnetic order. The moduli are Hill's means for a dense polycrystal at 0 K. They say how a perfect crystal gives at first, and nothing of when it yields or breaks. Our DFT code, VASP or ABINIT gives the forces and stresses, and our own scripts fit the constants to them. Outside our DFT code they also relax the atoms, and they correct VASP's stress for its cutoff."}, "notes": ["VASP strained the relaxed crystal, in vdW-DF3-opt2."], "structure": {"cell": {"a": 2.891, "c": 13.058}, "sites": [["V", "4f", "1/3", "2/3", 0.5856], ["Al", "2c", "1/3", "2/3", 0.25], ["C", "2a", 0, 0, 0]], "relaxed_in": "vdW-DF3-opt2", "starting_structure": "a calculated one from the Materials Project"}, "values": {"bulk_modulus_in_GPa": 179, "shear_modulus_in_GPa": 136, "Young's_modulus_in_GPa": 325}, "notes_on_the_results": {"notes": ["Elastic constants in GPa (atoms relaxed under strains of about 2%, x along a and y in the plane of a and b): C₁₁ = 346, C₁₂ = 76.1, C₁₃ = 109, C₃₃ = 330, C₄₄ = 153.", "A polycrystal, by Hill's mean: bulk modulus 179 GPa, shear modulus 136 GPa, Young's modulus 325 GPa, Poisson's ratio 0.20."]}, "run_times": {"this_calculation": ["The learned potential PET-OMat, finite-difference Hessian to precondition DFT's relaxation, 4 runs (8 atoms): 8 s each on 4 vCPUs (AMD EPYC), summing to 32 s.", "VASP, vdW-DF3-opt2 relaxation in a fixed cell for the elastic constants, 4 runs (8 atoms, 3,174 k-points): from 6.9 min (2 steps) to 43 min (3 steps) on 16 vCPUs, summing to 92 min.", "Together these used 25 vCPU-hours."]}}